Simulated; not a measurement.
{"formula": "Ti2Co12P7", "space_group": "P-6", "property": "plasma frequency and Fermi velocity", "method": {"name": "r²SCAN", "program": "The DFT code and BoltzTraP2 26.3.1", "known_error": "In our tests on 28 metals, its plasma frequencies missed the measured ones by 13% in the median and were mostly too high, most of all in the magnets Fe and FeSn, at 1.7 and 2.6 times the measured."}, "notes": ["BoltzTraP2 interpolated the bands from 280 irreducible k-points. The sums over the Fermi surface are at 300 K, without spin–orbit coupling. The plasma frequency is Drude's, unscreened. All electrons are taken to have one mean free path λ, which isn't calculated. Correlations that make electrons heavier are left out.", "These are the figures of the magnetic order that is given, and can change much with that order.", "The remaining notes are on the crystal's structure and ground state.", "r²SCAN can give a metal moments that are too large, or that the real one lacks, and can choose the wrong order."], "values": {"plasma_frequency_eV": 0.84, "rms_fermi_velocity_1e5_m_per_s": 0.84, "resistivity_times_mean_free_path_1e-16_ohm_m2": 65.1, "lowest_plasma_frequency_eV": 0.71, "highest_plasma_frequency_eV": 1.05, "resistivity_times_mean_free_path_along_best_axis_1e-16_ohm_m2": 39.2, "resistivity_times_mean_free_path_along_worst_axis_1e-16_ohm_m2": 97.1, "spin_polarisation_of_current_percent": 36}, "structure": {"cell": {"a": 8.781, "c": 3.477}, "sites": [["Ti", "1a", 0, 0, 0], ["Ti", "1d", "1/3", "2/3", 0.5], ["Co", "3j", 0.1038, 0.3978, 0], ["Co", "3j", 0.3902, 0.2145, 0], ["Co", "3k", 0.0526, 0.772, 0.5], ["Co", "3k", 0.5338, 0.1016, 0.5], ["P", "1e", "2/3", "1/3", 0], ["P", "3j", 0.0825, 0.6285, 0], ["P", "3k", 0.2537, 0.0428, 0.5]], "relaxed_in": "r²SCAN", "starting_structure": "a calculated one from the Materials Project"}, "ground_state": {"method": "r²SCAN", "program": "dft", "energy_above_hull_meV_per_atom": 0, "magnetic_order": "ferromagnetic"}, "notes_on_the_results": {"notes": ["The plasma frequency is 0.71 eV in the ab plane and 1.05 along c, with a root mean square of 0.84.", "The resistivity times λ is 97.1 × 10⁻¹⁶ Ω m² in the ab plane and 39.2 along c, with a harmonic mean of 65.1.", "The mean plasma frequency is 0.70 eV for the majority spin and 0.48 eV for the minority spin, which add in squares. In these sums the two spins have 0.28 and 0.15 states per eV and atom, with root-mean-square velocities of 0.86 and 0.81 × 10⁵ m/s. With one relaxation time, the current's spin polarisation is 36%, in favour of the majority spin."]}, "run_times": {"this_property": ["r²SCAN single point with band energies, 5 runs (21 atoms, 504 k-points, spin-polarised): from 58 s (bands at 42 k-points) to 2.2 min (bands at 320 k-points) on 16 vCPUs (AMD EPYC), summing to 8.4 min.", "BoltzTraP2, band interpolation and Boltzmann transport, 3 runs (21 atoms, 17 bands): from 4 s (42 irreducible k-points) to 5 s (280 irreducible k-points) on 4 vCPUs (AMD EPYC), summing to 13 s.", "Together these used 2.3 vCPU-hours."]}}